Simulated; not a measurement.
{"formula": "Au2PoS", "space_group": "Cm", "property": "relaxed structure and formation energy", "method": {"name": "r²SCAN+rVV10", "program": "our DFT code", "known_error": "On compounds with a large volume per atom in our tests, it missed measured formation enthalpies by 0.06 eV per atom and volumes by 1.7% on average."}, "notes": ["A learned potential took the relaxation's first steps, and DFT finished it. No distortion of lower symmetry was looked for, except any that an order of spins or orbitals brings, so the crystal may be unstable against one.", "The values with spin–orbit coupling rest on a further run, with no atom moved. All the others leave it out. In our tests on six compounds, our DFT code and VASP differed by 0.01 eV per atom on average in the coupling's effect on the formation energy.", "The hull is built from a list of measured and predicted phases of these elements, in the same method. Most of those were relaxed by a learned potential and then loosely by DFT, which in a few left the potential's cell as it was.", "In our tests the cohesive energies of 22 transition metals missed by 0.4 eV per atom on average, and a compound carries its elements' errors in proportion.", "Without spin–orbit coupling, which lowers free atoms of Tl, Pb, Bi and Po, the cohesive energy is too high.", "The density takes Po's mass number as 209.", "The states at the Fermi level are averaged over about 0.1 eV.", "A label such as Au1 counts that element's sites, in the structure's order.", "Our list of phases has no other structure of this formula, so none was compared.", "Nearly all the compounds of Po from which the hull is built are copies of like elements' compounds, so a missing competing phase is likelier than usual.", "Polonium has no stable isotope, so this crystal is radioactive."], "structure": {"cell": {"a": 8.212, "b": 3.832, "c": 6.528, "beta": 107.92}, "sites": [["Au", "2a", 0, 0, 0], ["Au", "2a", 0.5049, 0, 0.5474], ["Po", "2a", 0.6887, 0, 0.2702], ["S", "2a", 0.3486, 0, 0.7926]], "relaxed_in": "r²SCAN+rVV10", "before_relaxation": {"source": "a guess, made by putting other elements into another crystal's structure, with its cell estimated from like compounds, by learned potentials and a fit to DFT's volumes", "space_group": "Cm", "cell": {"a": 8.462, "b": 3.884, "c": 6.716, "beta": 109.24}, "sites": [["Au", "2a", 0, 0, 0], ["Au", "2a", 0.4907, 0, 0.5397], ["Po", "2a", 0.6768, 0, 0.2772], ["S", "2a", 0.3599, 0, 0.7979]]}}, "values": {"formation_energy_eV_per_atom": -0.006, "energy_above_hull_meV_per_atom": 46, "cohesive_energy_eV_per_atom": 3.29, "band_gap_eV": 0.0, "states_at_fermi_level_per_eV_per_atom": 0.14, "unenhanced_sommerfeld_coefficient_mJ_per_K2_per_mol_of_atoms": 0.32, "density_g_per_cm3": 10.79, "volume_Å3_per_atom": 24.43, "magnetic_order": "none", "formation_energy_with_spin_orbit_eV_per_atom": 0.045, "band_gap_with_spin_orbit_eV": 0.0, "states_at_fermi_level_with_spin_orbit_per_eV_per_atom": 0.15, "dimensions_of_bonding": 3, "is_polar": true, "nearest_neighbours_Å": {"Au–S": 2.34, "Au–Po": 2.69}, "neighbours": {"Au1": "2 S at 2.45 Å (103° apart) and 2 Po at 2.74 Å [1 more S at 3.52 Å]", "Au2": "1 S at 2.34 Å and 3 Po (1 at 2.69 and 2 at 3.29 Å) [2 more S at 3.38 Å]", "Po": "5 Au (1 at 2.69, 2 at 2.74 and 2 at 3.29 Å)", "S": "3 Au (1 at 2.34 and 2 at 2.45 Å)"}, "shortest_distances_of_other_pairs_Å": {"Au–Au": 3.53, "Po–Po": 3.83}, "lowest_mixture_of_other_formulas": [{"formula": "AuS", "space_group": "C2/m", "share_of_atoms": 0.5, "formation_energy_eV_per_atom": -0.089, "structure_is_from": "our own calculations"}, {"formula": "AuPo2", "space_group": "P-3m1", "share_of_atoms": 0.375, "formation_energy_eV_per_atom": -0.021, "structure_is_by_analogy": true}, {"formula": "Au", "share_of_atoms": 0.125}], "energy_above_that_mixture_meV_per_atom": 46}, "notes_on_the_results": {"notes": ["The strongest bonds, judged by their lengths, form a three-dimensional network, which would be layers without the Au–Po bonds of 3.29 Å or more.", "The formation energy is relative to fcc Au, simple cubic Po and orthorhombic S₈.", "The relaxed crystal is itself among the listed phases, one built by analogy with a form of Au₂TeS.", "No lower state came from starting with parallel spins.", "It has no gap, as the valence and conduction bands overlap, by at least 0.45 eV.", "With spin–orbit coupling it has no gap, as the valence and conduction bands overlap by at least 0.86 eV. Without it there is none, as they overlap by at least 0.45 eV. The two overlaps come from different k-points, so a change in them needn't all be the coupling's."]}, "run_times": {"relaxation_and_ground_state": ["The learned potential PET-MAD, first guess at the structure, which DFT may not use (4 atoms): 13 s on 4 vCPUs (Intel Xeon).", "Our DFT code, r²SCAN+rVV10 single point, 4 runs (4 atoms): from 16 s (384 k-points, light settings) to 1.7 min (384 k-points, spin-polarised, light settings) on 4 vCPUs (Intel Xeon), summing to 3.5 min.", "Our DFT code, r²SCAN+rVV10 relaxation, 2 runs (4 atoms): 2.9 min (400 k-points, 25 steps) and 8.2 min (2,304 k-points, 20 steps) on 16 vCPUs (Intel Xeon).", "Our DFT code, r²SCAN+rVV10 single point with band energies, 2 runs (4 atoms, 480 k-points): 29 s (bands at 614 k-points) and 89 s (bands at 2,359 k-points) on 16 vCPUs (Intel Xeon).", "Our DFT code, r²SCAN+rVV10 single point with band energies, 2 runs (4 atoms, 480 k-points): 40 s (bands at 41 k-points) and 41 s (bands at 45 k-points) on 4 vCPUs (Intel Xeon).", "Our DFT code, r²SCAN+rVV10 single point with density of states (4 atoms, 1,536 k-points): 36 s on 16 vCPUs (Intel Xeon).", "Our DFT code, r²SCAN+rVV10+SOC single point with density of states (4 atoms, 1,536 k-points): 2.6 min on 16 vCPUs (Intel Xeon).", "Our DFT code, r²SCAN+rVV10+SOC single point with band energies (4 atoms, 1,536 k-points, bands at 15 k-points): 99 s on 16 vCPUs (Intel Xeon).", "Together these used 5.1 vCPU-hours."]}}